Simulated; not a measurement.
{"material": "amorphous C₃₈Si₃₂H₃₀ at 2.002 g/cm³", "family": "covalent amorphous films", "design": {"base": "C", "second": "H", "second_percent": 30, "third": "Si", "third_percent": 32, "fourth": null, "fourth_percent": 0, "packing": 85}, "nominal_atomic_percent": {"C": 38.0, "H": 30.0, "Si": 32.0}, "method": "One cell of this glass, which learned potentials quenched from the melt and DFT then relaxed. One cell's values scatter about the glass's. Springs hindered gas molecules from forming while it was hot, and where there is Si they also hinder any O from bonding to C or H. The density is an input. So fast a quench leaves far more dangling bonds than a real film has, and the composition may really crystallise or unmix. VASP then calculated the cells in r²SCAN+rVV10 at one k-point, without spin. A cell counts as relaxed if no force is over 0.15 eV/Å. A learned potential proposes how the ions follow a strain or a field, and directions in which it slides are pinned. That can leave one cell's modulus a fifth too high. The moduli are Voigt's averages, an upper bound. Neighbours are counted within 0.4 Å of the sum of their covalent radii but not across four-membered rings, and their means are over the atoms other than hydrogen. The mean bond length averages each kind of bond's median, and leaves out bonds to hydrogen. The formation energy is from the elements' crystals and molecules, whose runs had their own cutoff and k-meshes, with no correction. The electrons' responses are plain r²SCAN's. The spectrum is of independent electrons on a finer mesh, with the empty bands raised by HSE06's shift. The index is at 633 nm, from ε∞ in a finite field, with that spectrum's dispersion. A defect's absorption can pull a cell's index below √ε∞.", "check_against_measurements": {"summary": "Against measurements on deposited films, at their measured densities, this method's mean error, and its root-mean-square error in a change, were: Young's modulus 15% high and 31% (9 cases, and 4 with no value); index 31% high and 76% (10 cases, and 7 with no value); dielectric constant κ 4% low and 23% (13 cases, and 1 with no value). Over amorphous materials of all sorts, they were 1% high and 2% for 50 bond lengths, and 1% high and 13% for 53 coordination numbers. The index did no better than predicting no change. No formation energy or thermal conductivity was compared.", "properties": {"Young's modulus": {"bar": "missed, with an error in a change of 31%, against a bar of 22% and 143% for predicting no change", "least_change_taken_as_resolved": "37%"}, "dielectric constant κ": {"bar": "missed, with an error in a change of 23%, against a bar of 15% and 40% for predicting no change", "least_change_taken_as_resolved": "27%"}, "mean bond length": {"bar": "missed, with an error in a change of 2.7% among films, against a bar of 2% and 22% for predicting no change", "least_change_taken_as_resolved": "4%"}, "mean coordination number": {"bar": "missed, with an error in a change of 13% (15% among films), against a bar of 10% and 69% for predicting no change", "least_change_taken_as_resolved": "17%"}}, "failed": {"refractive index": "an error in a change of 76%, against a bar of 3.5% and 18% for predicting no change"}}, "atoms_in_the_cell": {"C": 48, "H": 38, "Si": 40}, "density_g_per_cm3": 2.002, "youngs_modulus_gpa": 116.4, "mean_coordination": 3.955, "mean_bond_length_angstrom": 1.903, "formation_energy_ev_per_atom": 0.038, "pressure_gpa": -4.785, "bulk_modulus_gpa": 56.78, "shear_modulus_gpa": 50.245, "hse06_gap_between_levels_at_gamma_ev": 0.116, "failures": ["It gave no response to a field. Its gap in r²SCAN is under 0.25 eV, which is too narrow for a finite field."], "structure_from_the_learned_potential": {"cubic_cell_side_angstrom": 11.297, "positions_angstrom": {"C": [[0.695, 2.634, 5.233], [0.52, 2.974, 8.778], [1.148, 0.027, 9.264], [6.303, 6.349, 2.522], [8.606, 0.747, 1.589], [10.733, 3.129, 2.684], [11.022, 10.348, 3.129], [0.238, 0.276, 3.954], [9.448, 5.684, 1.38], [5.275, 7.478, 10.844], [9.058, 7.635, 3.692], [6.839, 8.75, 6.713], [8.156, 8.149, 0.699], [0.686, 7.694, 2.011], [4.677, 4.119, 3.825], [8.26, 8.605, 9.411], [2.172, 8.614, 10.583], [3.666, 7.258, 1.698], [1.735, 5.235, 3.803], [2.378, 7.586, 7.243], [10.381, 5.679, 9.698], [0.083, 1.175, 0.651], [0.823, 4.428, 0.405], [3.481, 4.852, 6.52], [7.715, 3.666, 2.7], [9.555, 3.667, 7.421], [9.819, 9.693, 6.906], [9.424, 3.202, 10.921], [8.861, 1.964, 4.782], [7.414, 5.081, 5.292], [3.522, 7.135, 4.356], [2.691, 2.132, 10.868], [0.524, 7.834, 5.051], [10.858, 6.978, 10.442], [7.449, 5.661, 10.24], [10.052, 5.214, 4.439], [0.513, 5.284, 6.774], [2.376, 2.644, 2.278], [10.664, 9.88, 0.114], [3.768, 10.236, 0.99], [9.431, 0.884, 9.659], [6.728, 2.531, 6.87], [2.041, 5.684, 9.301], [1.187, 8.27, 7.975], [4.294, 4.529, 0.383], [2.302, 10.658, 1.316], [3.402, 1.233, 4.707], [9.434, 7.005, 6.877]], "H": [[6.361, 9.668, 7.061], [7.006, 1.735, 10.84], [3.892, 0.276, 4.492], [8.689, 1.057, 5.374], [2.348, 9.777, 3.867], [1.542, 0.255, 6.502], [6.676, 5.373, 6.054], [2.937, 1.827, 8.159], [4.983, 3.703, 0.584], [7.778, 9.152, 0.94], [6.301, 3.149, 7.661], [7.855, 9.617, 9.583], [10.19, 10.526, 7.502], [7.441, 5.475, 9.161], [6.154, 7.923, 6.916], [4.847, 6.972, 9.961], [4.44, 10.319, 1.848], [7.815, 11.279, 1.58], [4.899, 1.745, 2.447], [4.474, 5.135, 6.886], [5.944, 2.344, 6.135], [6.671, 1.137, 3.432], [7.45, 3.749, 1.639], [6.967, 8.829, 5.632], [3.849, 1.546, 5.659], [3.762, 1.909, 10.776], [10.044, 4.311, 5.06], [8.938, 0.21, 8.958], [4.162, 10.919, 0.232], [4.265, 4.652, 10.59], [7.026, 1.578, 7.313], [5.414, 8.962, 3.277], [3.351, 7.858, 7.681], [9.526, 10.06, 5.918], [3.325, 9.944, 8.409], [2.806, 9.529, 5.621], [6.612, 5.087, 10.642], [3.417, 3.771, 6.658]], "Si": [[2.171, 5.742, 7.519], [0.403, 5.895, 4.993], [2.255, 6.847, 2.822], [10.298, 11.138, 1.533], [11.207, 6.242, 0.915], [11.008, 8.25, 6.728], [8.194, 3.39, 6.08], [9.619, 8.444, 10.786], [1.545, 10.6, 2.98], [0.739, 4.595, 9.817], [3.946, 2.497, 3.311], [10.791, 8.383, 3.51], [11.042, 0.122, 10.353], [6.412, 4.732, 3.623], [7.924, 1.862, 3.129], [7.132, 7.515, 10.554], [3.469, 5.232, 4.661], [1.895, 1.193, 0.976], [1.564, 0.99, 5.217], [1.274, 7.284, 9.644], [4.879, 7.574, 3.146], [9.065, 5.006, 10.902], [8.497, 8.492, 7.56], [1.149, 3.526, 3.403], [1.065, 9.184, 0.665], [0.165, 3.473, 6.899], [3.766, 8.446, 0.259], [10.905, 2.965, 0.837], [2.578, 3.701, 0.684], [9.483, 4.484, 2.801], [10.625, 1.927, 4.158], [8.465, 1.622, 11.138], [9.967, 2.649, 9.091], [2.406, 8.114, 5.48], [1.867, 1.701, 9.2], [8.194, 7.048, 2.168], [4.995, 6.169, 1.02], [8.834, 6.423, 5.123], [10.148, 5.547, 7.783], [1.955, 9.762, 8.987]]}}, "structure_relaxed_by_dft": {"cubic_cell_side_angstrom": 11.297, "positions_angstrom": {"C": [[0.693, 2.638, 5.221], [0.528, 2.962, 8.763], [1.172, 0.031, 9.273], [6.318, 6.339, 2.496], [8.591, 0.752, 1.603], [10.738, 3.118, 2.688], [11.021, 10.377, 3.129], [0.166, 0.261, 3.97], [9.461, 5.669, 1.376], [5.286, 7.491, 10.833], [9.139, 7.563, 3.652], [6.808, 8.717, 6.731], [8.156, 8.144, 0.692], [0.712, 7.69, 2.0], [4.682, 4.118, 3.821], [8.274, 8.605, 9.398], [2.188, 8.635, 10.566], [3.677, 7.263, 1.679], [1.749, 5.224, 3.79], [2.41, 7.6, 7.229], [10.383, 5.675, 9.683], [0.087, 1.166, 0.648], [0.827, 4.426, 0.406], [3.49, 4.83, 6.513], [7.714, 3.663, 2.699], [9.571, 3.664, 7.418], [9.802, 9.696, 6.857], [9.43, 3.19, 10.909], [8.829, 1.992, 4.801], [7.409, 5.099, 5.301], [3.533, 7.129, 4.336], [2.689, 2.111, 10.88], [0.561, 7.842, 5.047], [10.853, 6.996, 10.453], [7.453, 5.662, 10.223], [10.062, 5.28, 4.394], [0.519, 5.289, 6.76], [2.377, 2.622, 2.294], [10.668, 9.882, 0.125], [3.786, 10.24, 1.027], [9.433, 0.871, 9.65], [6.711, 2.579, 6.908], [1.931, 5.721, 9.253], [1.186, 8.279, 7.954], [4.286, 4.522, 0.382], [2.295, 10.639, 1.338], [3.41, 1.243, 4.746], [9.441, 7.015, 6.878]], "H": [[6.319, 9.639, 7.069], [6.998, 1.726, 10.84], [3.922, 0.283, 4.581], [8.654, 1.084, 5.403], [2.351, 9.832, 3.975], [1.487, 0.239, 6.497], [6.655, 5.391, 6.05], [2.972, 1.83, 8.163], [4.972, 3.69, 0.612], [7.757, 9.142, 0.936], [6.307, 3.208, 7.71], [7.864, 9.618, 9.579], [10.161, 10.56, 7.42], [7.45, 5.464, 9.14], [6.135, 7.885, 6.974], [4.854, 6.994, 9.943], [4.432, 10.291, 1.91], [7.805, 11.275, 1.592], [4.918, 1.721, 2.47], [4.498, 5.087, 6.869], [5.908, 2.404, 6.183], [6.644, 1.13, 3.442], [7.456, 3.762, 1.631], [6.891, 8.774, 5.638], [3.815, 1.595, 5.709], [3.766, 1.901, 10.798], [9.975, 4.404, 5.065], [8.961, 0.165, 8.963], [4.192, 10.962, 0.304], [4.272, 4.595, 10.576], [6.996, 1.617, 7.349], [5.456, 8.95, 3.288], [3.375, 7.865, 7.693], [9.488, 10.03, 5.857], [3.351, 9.98, 8.383], [2.885, 9.545, 5.584], [6.611, 5.084, 10.627], [3.391, 3.743, 6.63]], "Si": [[2.186, 5.765, 7.469], [0.434, 5.908, 4.981], [2.287, 6.83, 2.816], [10.276, 11.159, 1.526], [11.219, 6.243, 0.899], [11.006, 8.258, 6.696], [8.183, 3.401, 6.093], [9.618, 8.446, 10.787], [1.56, 10.579, 3.012], [0.695, 4.558, 9.825], [3.947, 2.46, 3.322], [10.885, 8.336, 3.485], [11.029, 0.121, 10.367], [6.439, 4.742, 3.613], [7.9, 1.852, 3.133], [7.14, 7.517, 10.528], [3.459, 5.242, 4.653], [1.899, 1.173, 0.996], [1.569, 0.996, 5.211], [1.219, 7.347, 9.642], [4.896, 7.574, 3.122], [9.062, 4.992, 10.888], [8.485, 8.505, 7.548], [1.149, 3.508, 3.421], [1.074, 9.197, 0.67], [0.172, 3.472, 6.894], [3.785, 8.471, 0.261], [10.906, 2.959, 0.826], [2.57, 3.684, 0.703], [9.48, 4.461, 2.791], [10.583, 1.946, 4.179], [8.459, 1.608, 11.136], [9.969, 2.63, 9.08], [2.453, 8.128, 5.474], [1.893, 1.727, 9.196], [8.184, 6.989, 2.107], [4.998, 6.175, 0.985], [8.814, 6.426, 5.175], [10.157, 5.543, 7.774], [2.004, 9.756, 8.987]]}}, "run_times": ["melt and quenches on learned NEPs in LAMMPS, and an anneal on PET-MAD-S 1.6, 6 runs (126 to 128 atoms): 6,171 to 7,157 s each on 4 vCPUs (AMD EPYC).", "r²SCAN+rVV10 relaxation in VASP, 6 runs (126 to 128 atoms): 416 to 8,361 s each on 16 vCPUs (AMD EPYC, Intel Xeon).", "r²SCAN response to a field in VASP, with no result, 3 runs: 87 to 117 s each on 16 vCPUs (AMD EPYC).", "r²SCAN+rVV10 elastic constants in VASP, 6 runs (126 to 128 atoms): 945 to 1,803 s each on 16 vCPUs (AMD EPYC, Intel Xeon).", "HSE06 levels in VASP, 4 runs (126 to 127 atoms): 116 to 2,087 s each on 16 vCPUs (AMD EPYC).", "r²SCAN optical spectrum in VASP, 4 runs (126 to 127 atoms): 496 to 953 s each on 16 vCPUs (AMD EPYC, Intel Xeon).", "r²SCAN response to a field in VASP (127 atoms): 1,743 s on 16 vCPUs (AMD EPYC).", "r²SCAN response to a field in VASP (again, by damped steps, as the Born charges had missed their sum rule) (127 atoms): 4,409 s on 16 vCPUs (AMD EPYC).", "r²SCAN+rVV10 force constants in VASP (127 atoms): 966 s on 16 vCPUs (AMD EPYC)."]}